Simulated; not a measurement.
{"formula": "Sr3EuN2Cl2", "space_group": "Cm", "property": "magnetic ground state among collinear orders", "method": {"name": "r²SCAN", "program": "dft", "known_error": "On compounds whose moments are Eu's in our tests, it told rightly whether a magnet has a net moment or is an antiferromagnet in 40 of 65, gave a net moment to 25 of the 51 antiferromagnets, and gave moments to all 6 that have no magnetic order. Its competing phases and elements may have used any of our builds. Put on one zero, their energies agreed within 0.13 meV per atom in nine of ten, but about one magnetic run in fifty ended in another state."}, "notes": ["The moments are spins alone, and a site's is that within a sphere whose radius is about 0.4 of its atom's shortest bond.", "A label such as N1 counts that element's sites, in the structure's order.", "r²SCAN can make the volume of a compound of divalent Eu 5% too small.", "r²SCAN puts europium's filled 4f states too high, so the real gap may be much wider than r²SCAN's."], "caution": "Some of these results are doubtful; see the notes after them.", "values": {"magnetic_order": "ferromagnetic", "kind_of_order_is_decided_in_this_method": false, "net_moment_μB_per_formula_unit": 7.0, "magnetisation_T": 0.45, "site_moments_μB": {"Eu": 6.66, "N1": -0.08, "N2": -0.04}, "list_of_orders": [{"order": "parallel spins", "energy_meV_per_magnetic_atom": 0}, {"order": "spins opposed in none of the Eu–Eu pairs at 3.85 Å, none at 6.67 Å and all at 7.36 Å", "energy_meV_per_magnetic_atom": 1.4}, {"order": "spins opposed in none of the Eu–Eu pairs at 3.85 Å, all at 6.67 Å and none at 7.36 Å", "energy_meV_per_magnetic_atom": 1.8}, {"order": "spins opposed in none of the Eu–Eu pairs at 3.85 Å, all at 6.67 Å and all at 7.36 Å", "energy_meV_per_magnetic_atom": 1.9}, {"order": "spins opposed in all of the Eu–Eu pairs at 3.85 Å, none at 6.67 Å and half at 7.36 Å", "energy_meV_per_magnetic_atom": 14.0}]}, "structure": {"cell": {"a": 14.213, "b": 3.854, "c": 6.671, "beta": 98.93}, "sites": [["Sr", "2a", 0, 0, 0], ["Sr", "2a", 0.1963, 0, 0.7345], ["Sr", "2a", 0.5031, 0, 0.5024], ["Eu", "2a", 0.6897, 0, 0.2272], ["N", "2a", 0.1004, 0, 0.362], ["N", "2a", 0.5994, 0, 0.8732], ["Cl", "2a", 0.3477, 0, 0.1203], ["Cl", "2a", 0.8494, 0, 0.6143]], "relaxed_in": "r²SCAN", "starting_structure": "a calculated one, made by putting other elements into a structure from the Materials Project or the Crystallography Open Database and relaxing it with the learned potential PET-OMat"}, "ground_state": {"method": "r²SCAN", "program": "dft", "energy_above_hull_meV_per_atom": 9}, "notes_on_the_results": {"notes": ["By their coarse meshes of k-points, the list's energies can be several meV off.", "The magnetic order is undecided, since the lowest states are too close to rank with confidence. One of them has opposed spins and no net moment, and the values are for another.", "This is the lowest state found from seven collinear starts. The list's distances and energies, per Eu, are from rougher runs with fewer k-points, on the structure relaxed from parallel spins. With the full k-points, and relaxed only where that promised a gain, the best other state lies 1.4 meV per Eu higher. The list leaves out further states, from +7.9 up."]}}